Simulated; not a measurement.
{"formula": "CeSnBr6", "space_group": "C2/m", "property": "band gap", "method": {"name": "HSE06, without phonons or spin–orbit coupling, but for the values that name the coupling", "program": "dft", "known_error": "In our three tests on gaps that end in an empty f level, HSE06 without spin–orbit coupling lay 0 to 1.1 eV above the measured optical gap."}, "notes": ["The change that spin–orbit coupling makes to the gap is from HSE06 made self-consistent with it.", "Coordinates of k are in the reciprocal axes of the conventional cell.", "The remaining notes are on the crystal's structure and ground state.", "r²SCAN leaves the 4f electron of trivalent Ce at the Fermi level, which can make an insulator a metal. A partly filled 4f shell has several states in r²SCAN, and a calculation can end in one that is up to 0.1 eV per atom above the lowest."], "caution": "The crystal's structure or ground state is in some doubt; see the notes after the results.", "values": {"band_gap_eV": 1.24, "gap_type": "indirect", "valence_top_at": "zone-boundary point k = (0, 0, 0.5)", "conduction_bottom_at": "zone-boundary point k = (0.5, 0.5, −0.5)", "least_direct_gap_eV": 1.43, "least_direct_gap_at": "zone-boundary point k = (0, 0, 0.5)", "band_gap_with_spin_orbit_eV": 1.15, "least_direct_gap_with_spin_orbit_eV": 1.3}, "structure": {"cell": {"a": 7.108, "b": 11.539, "c": 7.077, "beta": 106.45}, "sites": [["Ce", "2a", 0, 0, 0], ["Sn", "2d", 0, 0.5, 0.5], ["Br", "4i", 0.2538, 0, 0.7659], ["Br", "8j", 0.2352, 0.166, 0.2468]], "relaxed_in": "r²SCAN+rVV10", "starting_structure": "a calculated one from the Alexandria database"}, "ground_state": {"method": "r²SCAN+rVV10", "program": "dft", "energy_above_hull_meV_per_atom": 99, "band_gap_eV": 0.57, "band_gap_with_spin_orbit_eV": 0.5, "magnetic_order": "none"}, "notes_on_the_results": {"notes": ["The remaining notes are on the crystal's structure and ground state.", "Its Ce comes out tetravalent, with no moment, which is doubtful in a compound without N, O, F or Cl: in our tests Ce was trivalent in all 30 such compounds that had a gap and a measured structure, though most of their formulas ask for that. So the real crystal, if it exists, may have moments on Ce, and then a narrower gap or none, whatever the method's usual error."]}, "run_times": {"this_property": ["HSE06 single point with band energies, 2 runs (8 atoms): 33 s (18 k-points, bands at 1 k-point) and 4.0 min (63 k-points, bands at 5 k-points) on 16 vCPUs (Intel Xeon).", "HSE06+SOC single point with band energies (8 atoms, 18 k-points, bands at 1 k-point): 4.8 min on 16 vCPUs (Intel Xeon).", "Together these used 2.5 vCPU-hours."]}}